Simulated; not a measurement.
{"formula": "Mg2HfRh4Ga", "space_group": "P4/mmm", "property": "Bader charges", "method": {"name": "r²SCAN, with Bader's analysis of the density", "program": "our DFT code", "known_error": "In our tests on over 100 crystals, our DFT code's and VASP's mean charges of an element differed by 0.01 e in the median, and by about 0.3 e at most, in perchlorates, where our DFT code's match a calculation with all the electrons."}, "notes": ["A Bader charge is not an oxidation state: in a salt it's usually smaller, and in an alloy it also counts how the atoms share the space.", "Our own script averages the atoms' charges, and gives any maximum of the density on a bond between two like atoms of a non-metal or metalloid to those atoms.", "Electrons between the atoms, as in an electride, count as an atom's unless the density has a maximum there.", "The values leave out spin–orbit coupling."], "values": {"mean_charges_e": {"Mg": 1.59, "Hf": 1.65, "Rh": -1.31, "Ga": 0.41}, "mean_basin_volumes_Å3": {"Mg": 5.0, "Hf": 12.6, "Rh": 20.9, "Ga": 12.8}}, "structure": {"cell": {"a": 4.368, "c": 6.226}, "sites": [["Mg", "1a", 0, 0, 0], ["Mg", "1d", 0.5, 0.5, 0.5], ["Hf", "1b", 0, 0, 0.5], ["Rh", "4i", 0, 0.5, 0.2409], ["Ga", "1c", 0.5, 0.5, 0]], "relaxed_in": "r²SCAN", "starting_structure": "a calculated one from the Open Quantum Materials Database"}, "ground_state": {"method": "r²SCAN", "program": "our DFT code", "energy_above_hull_meV_per_atom": 0, "magnetic_order": "none"}, "run_times": {"this_property": ["Our DFT code, r²SCAN single point with Bader charges (8 atoms, 720 k-points): 26 s on 4 vCPUs (AMD EPYC)."]}}